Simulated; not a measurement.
{"formula": "CsGeCl3", "space_group": "R3m", "property": "lattice thermal conductivity", "of": {"temperature_K": 300}, "method": {"name": "the phonons' Boltzmann equation with three-phonon, four-phonon and isotope scattering, and wave-like tunnelling between branches, on forces from r²SCAN+rVV10", "program": "The DFT code, phono3py 4.13 and FourPhonon 1.3, with our own scripts for the force constants", "known_error": "In our tests near 300 K, some in PBEsol, crystals that were too anharmonic for this method or had imaginary modes came out at 0.3 to 4 times the measured value."}, "notes": ["The crystal is taken as perfectly ordered, and any mixing of its elements on one kind of site, as in a solid solution, would usually lower the conductivity, and greatly if their masses differ widely.", "Wavevectors q are in the reciprocal axes of the conventional cell.", "The remaining notes are on the crystal's structure and ground state.", "The gap of a halide in r²SCAN+rVV10 is typically 25 to 35% too narrow, by our tests."], "caution": "Some of these results are doubtful; see the notes after them.", "structure": {"cell": {"a": 7.573, "c": 9.294}, "sites": [["Cs", "3a", 0, 0, 0], ["Ge", "3a", 0, 0, 0.4859], ["Cl", "9b", 0.1534, 0.8466, 0.3485]], "relaxed_in": "r²SCAN+rVV10", "starting_structure": "a calculated one from the Materials Project"}, "values": {"conductivity_W_per_m_K": null}, "ground_state": {"method": "r²SCAN+rVV10", "program": "dft", "energy_above_hull_meV_per_atom": 0, "magnetic_order": "none"}, "notes_on_the_results": {"notes": ["The conductivity isn't settled, since at 300 K the calculated widths of its phonons are on average 16.9% of their frequencies, counting none as over 100%, and we trust this perturbation theory only up to 8%. Without four-phonon scattering, whose calculated rates are unsure once they are so high, the mean width would be 8.9%. The fitted force constants give no imaginary phonon.", "The solution itself came to 0.45 W/(m K), as a mean over directions. That and the figures below may be far off, and count as no values. In our tests, crystals that were too anharmonic mostly came out at 0.4 to 0.9 times their measured conductivities, but CuI at 4 times. The force constants were fitted to the forces in 166 randomly displaced supercells, with Born charges found by perturbation theory with r²SCAN.", "By direction, the solution came to 0.43 W/(m K) in the plane of a and b, and 0.50 along c.", "The heat capacity is 1.30 MJ/(m³ K). In displacements as large as classical thermal motion's, the cubic forces are 25% of the harmonic ones. The strongest bonds set that figure, which says little of a loosely held atom. Over all the modes, most of which carry little heat, the phonons' widths are on average 16.9% of their frequencies, and would be 8.9% without four-phonon scattering. Four-phonon collisions make 31% of the scattering of those that carry the heat.", "Half of the heat is carried by phonons below 102 cm⁻¹, and nine tenths below 237, in a spectrum that reaches 302 and whose widest gap runs from 161 to 187. Half is carried by free paths of over 1.4 nm, in modes that hold 5.5% of the heat capacity. Half is carried by phonons that are faster than 2.0 km/s, and half by those that live longer than 0.49 ps. These medians follow whichever modes still carry the heat, so more scattering can raise them.", "By frequency, in steps of 25 cm⁻¹ from zero, the shares of the heat are 21, 17, 5, 6, 3, 4, 2, 2, 21 and 16%, with 3% above 250. By branch, counted from the lowest at each wavevector, the first 6 carry 10, 12, 13, 2, 2 and 2%, and the other 9 together 58%.", "These are the 8 modes with the largest shares of the heat on this mesh of 3,267 wavevectors, each with its number of equivalent wavevectors, its frequency, speed and lifetime, and their joint share: branch 3 at q = (1/11, 0, 0), ×6, 13 cm⁻¹, 2.8 km/s, 9.4 ps, 2.2%; branch 3 at q = (1/11, 0, 1/9), ×6, 20 cm⁻¹, 2.9 km/s, 7.8 ps, 1.6%; branch 2 at q = (1/11, 0, 0), ×6, 8 cm⁻¹, 2.1 km/s, 9.2 ps, 1.2%; branch 3 at q = (1/11, 1/11, 1/9), ×12, 26 cm⁻¹, 2.5 km/s, 4.4 ps, 1.1%; branch 2 at q = (0, 1/11, 1/9), ×6, 12 cm⁻¹, 1.9 km/s, 12 ps, 1.1%; branch 3 at q = (0, 1/11, 1/9), ×6, 17 cm⁻¹, 2.7 km/s, 5.3 ps, 1.0%; branch 1 at q = (1/11, 0, 0), ×6, 7 cm⁻¹, 1.7 km/s, 9.9 ps, 0.9%; branch 2 at q = (0, 0, 1/9), ×2, 8 cm⁻¹, 2.0 km/s, 19 ps, 0.7%. The modes nearest Γ also stand for the longer waves that the mesh misses, so their shares, and those of the lowest frequencies, depend on the mesh. The four-phonon rates are sampled at random, so the lifetime and share of a mode that is scattered mostly that way can be far off.", "It would be 42% higher without four-phonon scattering, 1% higher with one isotope of each element, and 1% lower by relaxation times, which treat every collision as resisting the flow. Tunnelling between modes gives 30% of it, or 0.13 W/(m K), which is left out of the shares of the heat above. Our own correction for the longest sound waves, which phono3py's mesh samples poorly, gives 3% of the conductivity. In grains of 100 nm, whose walls scatter every phonon, it is 0.44 W/(m K), or 98% as much. Of the heat in those grains, tunnelling aside, half is carried below 123 cm⁻¹ and nine tenths below 237, and the lowest three branches carry 33%. With the bulk crystal's tunnelling, the conductivity within such a grain is 0.42 W/(m K) along a, 0.42 along b and 0.48 along c. Tunnelling isn't calculated again for the mean values without four-phonon scattering, with one isotope of each element and in grains, but is held at 0.13 W/(m K).", "By the fitted force constants, the lowest optical mode at Γ is 48 cm⁻¹, moving the atoms mostly along c, with 57% of its kinetic energy on Cs, 24% on Cl and 19% on Ge; and the lowest mode of the waves that double the cell, at q = (0, 0, 3/2), is 26 cm⁻¹, with 99% of its kinetic energy on Cl. Under 40 cm⁻¹ the fit can be off by tens of cm⁻¹, and can hide a weak instability.", "At 300 K its phonons are strongly damped. Heat then also shifts their frequencies, which is left out, and can change the value by a third or more.", "A separate calculation of its harmonic spectrum, by frozen waves, found no imaginary mode at its own wavevectors."]}, "run_times": {"this_property": ["Drawing of randomly displaced supercells: 1 s on 4 vCPUs (AMD EPYC).", "r²SCAN+rVV10 single point, 110 runs: from 5 s (30 atoms, 9 k-points) to 18 s (30 atoms, 18 k-points) on 16 vCPUs (AMD EPYC), summing to 18 min.", "r²SCAN+rVV10 single point, 60 runs: from 10 s (20 atoms, 12 k-points) to 29 s (25 atoms, 9 k-points) on 4 vCPUs (AMD EPYC), summing to 19 min.", "r²SCAN DFPT permittivity and Born charges with their ground state (5 atoms, 108 k-points, 500-point k-mesh for the density and further k-points of its own for the field's response): 58 s on 4 vCPUs (AMD EPYC).", "phono3py and FourPhonon, phonon Boltzmann transport with three-phonon scattering and randomly sampled four-phonon processes, after a fit of force constants to given forces (5 atoms, 3,267 three-phonon q-points): 4.6 min on 16 vCPUs (Intel Xeon).", "Together these used 7.3 vCPU-hours."]}}